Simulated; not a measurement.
{"formula": "C20H32Cl2MnN4O12", "space_group": "P-1", "property": "effective masses", "method": {"name": "r²SCAN+rVV10 without spin–orbit coupling or phonons, as the bare bands' conductivity masses, averaged over each edge's carriers at 300 K", "program": "The DFT code and BoltzTraP2 26.3.1"}, "notes": ["A carrier's mass is the harmonic mean over directions.", "The distance to the next band is the least at one k-point, among the states within 0.1 eV of the edge.", "A density-of-states mass is that of one band with both spins which would hold as many carriers.", "The moments are held in their order, which a real crystal may have lost at 300 K. Another order, even of nearly the same energy, can halve or double a heavy mass.", "Values are capped at 50 mₑ. A heavier mass is only rough, and the interpolation's noise can make it far too light.", "Coordinates of k are in the reciprocal axes of the conventional cell.", "The remaining notes are on the crystal's structure and ground state.", "Without a U, the gap in r²SCAN+rVV10 of a compound with moments on an open d shell can be several times too narrow.", "r²SCAN+rVV10 can choose the wrong magnetic order, or give one to a crystal that really has none."], "caution": "Some of these results are doubtful; see the notes after them.", "structure": {"cell": {"a": 6.396, "b": 10.254, "c": 10.401, "alpha": 84.79, "beta": 74.57, "gamma": 89.92}, "sites": [["N", "2i", 0.2074, 0.692, 0.5842], ["N", "2i", 0.3415, 0.0789, 0.3209], ["H", "2i", 0.1218, 0.593, 0.7743], ["H", "2i", 0.1387, 0.824, 0.7876], ["H", "2i", 0.1541, 0.7599, 0.9298], ["H", "2i", 0.1108, 0.7882, 0.1468], ["H", "2i", 0.1669, 0.3757, 0.693], ["H", "2i", 0.1751, 0.9119, 0.2076], ["H", "2i", 0.2084, 0.1993, 0.6171], ["H", "2i", 0.2184, 0.4037, 0.9443], ["H", "2i", 0.2611, -0.0104, 0.5138], ["H", "2i", 0.297, 0.7788, 0.3905], ["H", "2i", 0.315, 0.1847, 0.9305], ["H", "2i", 0.3437, 0.5674, 0.29], ["H", "2i", 0.4276, 0.0568, 0.8758], ["H", "2i", 0.3689, 0.3956, 0.2151], ["H", "2i", 0.413, 0.1757, 0.1318], ["H", "2i", 0.4613, 0.3747, 0.9233], ["Mn", "1a", 0, 0, 0], ["C", "2i", 0.1719, 0.5804, 0.6685], ["C", "2i", 0.1972, 0.4597, 0.6192], ["C", "2i", 0.2559, 0.2025, 0.5089], ["C", "2i", 0.2593, 0.448, 0.4812], ["C", "2i", 0.2695, 0.6847, 0.4497], ["C", "2i", 0.2834, 0.084, 0.4553], ["C", "2i", 0.2866, 0.3206, 0.4261], ["C", "2i", 0.295, 0.5656, 0.3979], ["C", "2i", 0.3443, 0.3104, 0.2875], ["C", "2i", 0.3704, 0.1903, 0.2372], ["O", "2i", 0.0612, 0.875, 0.172], ["O", "2i", 0.1165, 0.8401, 0.8831], ["O", "2i", 0.1829, 0.8065, 0.6295], ["O", "2i", 0.3203, 0.089, 0.952], ["O", "2i", 0.3319, 0.3487, 0.8978], ["O", "2i", 0.3711, 0.9644, 0.2721], ["Cl", "2i", 0.2087, 0.6027, 0.0604]], "relaxed_in": "r²SCAN+rVV10", "starting_structure": "a measured one from the Crystallography Open Database"}, "values": {"electron_mass_mₑ": 2.3, "electron_masses_by_direction_mₑ": {"at 5° from b": 1.1, "at 7° from a": 3.8, "at 6° from the normal to the ab plane": 5.9}, "electron_density_of_states_mass_mₑ": 2.3, "effective_density_of_conduction_states_at_300_K_per_cm3": 8.7e+19, "conduction_bottom_at": "zone-boundary point k = (0, 0, 0.5)", "distance_to_the_next_conduction_band_of_its_spin_eV": 0.34, "distance_to_the_conduction_bottom_of_the_other_spin_eV": 0.0, "hole_mass_mₑ": "over 50", "hole_masses_by_direction_mₑ": {"at 2° from [110]": "over 50", "at 22° from c": "over 50", "at 33° from the normal to the bc plane": "over 50"}, "hole_density_of_states_mass_mₑ": 14, "effective_density_of_valence_states_at_300_K_per_cm3": 1.3e+21, "valence_top_at": "zone-boundary point k = (0.5, 0, 0)", "distance_to_the_next_valence_band_of_its_spin_eV": 0.25, "distance_to_the_valence_top_of_the_other_spin_eV": 1.21}, "ground_state": {"method": "r²SCAN+rVV10", "program": "dft", "energy_above_hull_meV_per_atom": 245, "magnetic_order": "ferromagnetic", "kind_of_order_is_decided_in_this_method": false}, "notes_on_the_results": {"notes": ["The valence band comes within 0.02 eV of its top at the zone-boundary point k = (0, 0, 0.5) too.", "Holes, whose edge lies at the zone-boundary point k = (0.5, 0, 0): 1900 mₑ at 2° from [110], 2400 at 22° from c and 4800 at 33° from the normal to the bc plane, with a harmonic mean of 2600. Their band comes within 0.02 eV of that edge at the zone-boundary point k = (0, 0, 0.5), where the gap counts as direct. Their density-of-states mass, that of one band with both spins which would hold as many carriers as all their valleys do, is 14.0 mₑ. At the edge's own wavevector, the next band of its spin lies 0.26 eV lower. Among the states within 0.1 eV of the edge, that vertical distance falls to about 0.25 eV. The other spin's edge lies about 1.21 eV lower.", "The gap of these bands, 0.85 eV, is well under HSE06's, 2.51, so their edges may be other states than the real ones, or have other shapes.", "The remaining notes are on the crystal's structure and ground state.", "Its volume ends 7% smaller and its cell's a ends 6% shorter than in the measured structure from which it began. The calculation leaves out thermal and zero-point expansion.", "The magnetic order is undecided, since the lowest states are too close to rank with confidence."], "on_the_method": {"known_error": "We have no test on magnets or on crystals of molecules or on bands as narrow as its holes', whose masses depend strongly on the functional, and whose real carriers often hop as small polarons."}}, "run_times": {"this_property": ["r²SCAN+rVV10 single point with band energies, 5 runs (71 atoms, 72 k-points, spin-polarised): from 2.1 min (bands at 43 k-points) to 4.5 min (bands at 320 k-points) on 16 vCPUs, summing to 16 min.", "BoltzTraP2, band interpolation and Boltzmann transport (71 atoms, 6 bands, 574 irreducible k-points): 5 s on 4 vCPUs (AMD EPYC).", "Together these used 4.3 vCPU-hours."]}}